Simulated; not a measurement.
{"formula": "SrSeO3", "space_group": "P2_1/c", "property": "band gap", "method": {"name": "HSE06, without phonons or spin–orbit coupling, but for the values that name the coupling", "program": "dft", "known_error": "In our tests on crystals other than halides to which it gave 4 to 6 eV, HSE06 missed 14 measured band gaps by 0.4 eV on average, nearly always too narrow, and 28 edges of absorption by as much, either way."}, "notes": ["Coordinates of k are in the reciprocal axes of the conventional cell."], "caution": "The crystal's structure or ground state is in some doubt; see the notes after the results.", "values": {"band_gap_eV": 5.89, "gap_type": "indirect, but nearly direct", "valence_top_at": "zone-boundary point k = (0.5, 0, 0)", "conduction_bottom_at": "Γ", "least_direct_gap_eV": 5.9, "least_direct_gap_at": "zone-boundary point k = (0.5, 0, 0)", "band_gap_with_spin_orbit_eV": 5.88}, "structure": {"cell": {"a": 5.706, "b": 6.486, "c": 8.132, "beta": 95.38}, "sites": [["Sr", "4e", 0.1454, 0.215, 0.1746], ["Se", "4e", 0.3424, 0.6927, 0.0823], ["O", "4e", 0.0966, 0.6584, 0.5973], ["O", "4e", 0.3539, -0.0628, 0.7657], ["O", "4e", 0.2296, 0.5087, 0.9479]], "relaxed_in": "r²SCAN+rVV10", "starting_structure": "a calculated one from the Alexandria database"}, "ground_state": {"method": "r²SCAN+rVV10", "program": "dft", "energy_above_hull_meV_per_atom": 71, "band_gap_eV": 4.83, "magnetic_order": "none"}, "notes_on_the_results": {"notes": ["The gap with spin–orbit coupling is HSE06's, less the 0.01 eV that the coupling takes from the gap in r²SCAN on this structure.", "The remaining notes are on the crystal's structure and ground state.", "The crystal's relaxation moved far from the starting structure.", "The crystal's strongest bonds, judged by their lengths, formed layers before its relaxation, and now form a three-dimensional network.", "The crystal lies 71 meV per atom above another structure of this formula, a measured one (COD 2213989) in space group P2_1/m."]}, "run_times": {"this_property": ["HSE06 single point with band energies (20 atoms, 24 k-points, bands at 4 k-points): 38 s on 16 vCPUs (Intel Xeon).", "r²SCAN single point (20 atoms, 36 k-points): 25 s on 4 vCPUs (Intel Xeon).", "r²SCAN single point (20 atoms, 126 k-points): 17 s on 16 vCPUs (Intel Xeon).", "r²SCAN single point with band energies (20 atoms, 36 k-points, bands at 94 k-points): 16 s on 16 vCPUs (Intel Xeon).", "r²SCAN single point with band energies (20 atoms, 36 k-points, bands at 10 k-points): 28 s on 4 vCPUs (Intel Xeon).", "r²SCAN+SOC single point with band energies (20 atoms, 36 k-points, with a search for the band edges over many further k-points): 25 s on 16 vCPUs (Intel Xeon).", "Together these used 29 vCPU-minutes.", "Of these, the runs added for a study of the band edges with spin–orbit coupling (methods run: r²SCAN, r²SCAN+SOC) used 19 vCPU-minutes.", "A calculation may also rest on runs that weren't added for it."]}}